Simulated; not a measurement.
{"property": "hyperfine couplings of a paramagnetic defect, as ESR and ENDOR would see them", "host": "quartz-type GeO₂", "formula": "GeO2", "defect": "a vacancy of Ge", "symbol": "v_Ge", "charge": -1, "spin_S": "1/2", "method": "Every coupling is calculated by DFT, and not measured, in the plane-wave PAW program VASP 6.6.1 (a patched build), with the tensors as in Szász, Hornos, Marsman and Gali (Phys. Rev. B 88, 075202). Each is under its method's name: the screened hybrid HSE06; DD-PBE0, an unscreened hybrid with a share of 1/ε∞ = 0.339 of exact exchange (with ε∞ from r²SCAN in our DFT code); the meta-GGA r²SCAN; or the GGA PBEsol. With less exact exchange a trapped carrier tends to spread further. The cell has 126 sites, on r²SCAN's lattice from our DFT code, with the Γ point alone, a cutoff of 400 eV and the PAW files Ge_d_GW and O. The starting structure and the spin came from an earlier search over sites, shapes and spins, in r²SCAN and HSE06 in our DFT code. HSE06 relaxed it at that spin, aiming at forces under 0.05 eV/Å. Each method was then made self-consistent at that one structure and spin, from HSE06's orbitals. The contact term includes VASP's perturbative term for the core's polarisation at O, which VASP finds with a GGA's potential in every method. It leaves out the frozen core's polarisation at Ge. The calculation is scalar-relativistic, with no spin–orbit coupling, and so has no g shift and no orbital term. It has no vibrations either. Nuclear spins, moments and abundances are from EasySpin's table, after Stone (IAEA INDC(NDS)-0658 and 0650).", "lab_check": "For nuclei other than transition-metal guests' own, the method passed its check against 73 measured couplings of 45 centres: HSE06's median error in a coupling's size was 7%, with 65 within 30%. DD-PBE0's was 7%, r²SCAN's 10% and PBEsol's 19%. HSE06's median error in 16 measured quadrupole couplings' sizes was 8%, and 58 of 71 centres had the point group of their source's model. Signs weren't checked, and many of the measured values were read from abstracts or from others' tables. Another 8 measured centres have no finished calculation.", "known_error": "In tests in HSE06 on a few centres, the largest coupling of the atom with the most spin changed by up to 7% in a cell twice as large (5 centres, in SiC, AlN, Si₃N₄ and HfO₂), by up to 3% with a higher cutoff and finer grids (9 centres), and by under 1% when relaxed further (10). In the first two of those tests, weaker couplings changed by up to 11% and 6%. All of those were at the Γ point. For five more centres in smaller cells of InGaZnO₄, In₂O₃ and ZnO, three of them at a mean-value point, the higher cutoff and finer grids changed none by over 4%. In narrower gaps the spin reaches further, and the errors are larger: for Se⁺ in Si, in PBEsol, 512 sites on a mesh changed the nearest Si's coupling by about 20%, and a weaker one by over a factor of two. Each PAW file was tested on a few small radicals or free ions, against all-electron X2C in PySCF in the same functional, with the coupling's operator by our own code. Each isotope below has VASP's error in a for the worst test with s-like spin, and for the worst with pure p or d spin, whose a comes from polarisation alone, where there was such a test. Those errors are percentages of the all-electron HSE06 value, and a positive one lies on the side away from zero. With p or d spin, much of r²SCAN's and PBEsol's difference from HSE06 in a is this error in the core's treatment, so b and the atoms' spins compare the functionals more fairly. The field gradients weren't tested in that way. Quadrupole couplings of B, Zn, Ga, Ge and In may be somewhat off. Searching 61 defects again, with three times the random moves, found a lower state at 7 of their 183 stable charges (4%).", "definitions": "Couplings are for H = S·A·I, with the state's whole spin S, and include the sign of the isotope's magnetic moment. The isotropic part a is the contact term. The axial part b is half of the dipolar principal value of largest size, so an axial tensor has a + 2b along its axis and a − b across it. At g = 2, 28.0 MHz splits a line by 1 mT. Vzz is the electric field gradient's principal value of largest size, and η is |Vxx − Vyy|/|Vzz|. In the methods other than HSE06, b and Vzz are from the principal values whose axes lie nearest to HSE06's. An atom's spin is the net spin, in electrons, of all the space that is nearer to it than to any other atom, so a vacancy's is shared among its neighbours. The parts by angular momentum are those within its PAW sphere, which misses much of a diffuse orbital and can take in some of a neighbour's. Places are in Å from the defect's middle. They and the axes are in the Cartesian frame of the primitive cell below. A small v is a vacancy.", "notes": ["In the search this charge was never the lowest, at any Fermi level in the gap, so it would be seen only out of equilibrium, as after light or irradiation.", "In PBEsol the spin on its main atom has another shape than in HSE06, so the electronic state there is probably another one."], "structure_in_HSE06": {"in_words": "One O lies between the sites, with 2 Ge at 1.73 to 1.91 Å. One O lies between the sites, with 1 O at 1.45 Å and 1 Ge at 1.81 Å. A 2-fold site of O is empty, 1.20 Å from the O and 2.45 Å from the O. A 4-fold site of Ge is empty, 2.86 Å from the O and 1.19 Å from the O. A 2-fold site of O is empty, 3.83 Å from the O and 1.43 Å from the O. Those two atoms are 3.35 Å apart. A host's atom between the sites, with an empty site beside it, has sometimes just swung aside, with its bonds whole.", "atoms_as_element_x_y_z_spin": ["O 2.09 -0.32 -0.51 0.00", "O -0.91 -0.11 0.98 0.01", "O -1.29 -1.47 1.28 0.00", "Ge -2.06 1.05 1.76 0.00", "Ge 2.11 -0.99 -2.11 0.00", "O -1.51 -1.12 -1.68 0.96", "O -2.80 2.23 0.76 0.00", "Ge 3.99 -0.47 -0.27 0.00", "O 3.84 -1.31 -1.92 0.00"]}, "spin_on_all_atoms_by_element": {"HSE06": {"Ge": -0.01, "O": 1.01}, "DD-PBE0": {"Ge": -0.01, "O": 1.01}, "r²SCAN": {"Ge": -0.01, "O": 1.01}, "PBEsol": {"Ge": -0.01, "O": 1.01}}, "isotopes": {"¹⁷O": {"I": "5/2", "γ/2π_MHz/T": -5.774, "Q_barn": -0.0256, "natural_abundance_percent": 0.038, "tests_on_radicals": {"with s-like spin": {"all_electron_a_in_HSE06_MHz": -275, "VASP's_error_percent": {"HSE06": 3, "r²SCAN": 15, "PBEsol": 6}}, "with pure p spin": {"all_electron_a_in_HSE06_MHz": -58.8, "VASP's_error_percent": {"HSE06": 5, "r²SCAN": 69, "PBEsol": 19}}, "VASP's_error_in_b_in_HSE06_percent": 2}}, "⁷³Ge": {"I": "9/2", "γ/2π_MHz/T": -1.49, "Q_barn": -0.19, "natural_abundance_percent": 7.73, "tests_on_radicals": {"with s-like spin": {"all_electron_a_in_HSE06_MHz": -209, "VASP's_error_percent": {"HSE06": -3, "r²SCAN": -4, "PBEsol": 0}}, "with pure p spin": {"all_electron_a_in_HSE06_MHz": -60.2, "VASP's_error_percent": {"HSE06": -12, "r²SCAN": -18, "PBEsol": 1}}, "VASP's_error_in_b_in_HSE06_percent": -1}}}, "about_the_shells": "No symmetry was imposed on the runs. The approximate point group has those of the crystal's operations that keep the nearby atoms within 0.07 Å (0.2 Å in a flexible network, if its bonds match), and the main spins and their couplings within 15%, in HSE06 or on a mesh if one was run. Spins and tensors are averaged over it, since the supercell and its k-point often have less symmetry than the defect. Where they split like nuclei by more than that, the group found is too low. A shell is the nuclei of one element that lie about as far from the defect's middle and whose principal values match within about 5% of the largest, by symmetry or by chance. Its values are their mean, and its place, neighbours and axis are those of one of them. Only the defect's own atoms, those with the most spin and the most strongly coupled are given, and none that lies nearly as close to the defect's image in the next cell. The values are for one frozen structure, whose spin can be gathered on fewer atoms than ESR finds. A real centre that hops or tunnels between like distortions shows their average, and one on another of the host's sites may differ.", "approximate_point_group": "C1", "shells": [{"nucleus": "¹⁷O", "count": 1, "role": "the defect's own", "place_Å": "-0.91 -0.11 0.98", "from_the_nearest_atom_with_the_most_spin_Å": 2.9, "neighbours": "1 O at 1.45 Å and 1 Ge at 1.81 Å", "spin_on_each_atom": {"HSE06": 0.006, "DD-PBE0": 0.005, "r²SCAN": 0.007, "PBEsol": 0.091}, "spin_in_its_sphere_in_HSE06": {"p": 0.005}, "isotropic_a_MHz": {"HSE06": -2.73, "DD-PBE0": -2.47, "r²SCAN": -2.63, "PBEsol": -8.34}, "core's_part_of_a_in_HSE06_MHz": 0.81, "axial_b_MHz": {"HSE06": -1.36, "DD-PBE0": -1.14, "r²SCAN": -1.58, "PBEsol": -15.9}, "principal_values_in_HSE06_MHz": [-5.46, -1.41, -1.32], "axis_of_b_in_HSE06": "0.31 0.17 0.93", "quadrupole_coupling_eQVzz/h_MHz": {"HSE06": -18.3, "DD-PBE0": -18.6, "r²SCAN": -18.2, "PBEsol": -16.7}, "η_in_HSE06": 0.64}, {"nucleus": "¹⁷O", "count": 1, "role": "the defect's own", "place_Å": "2.09 -0.32 -0.51", "from_the_nearest_atom_with_the_most_spin_Å": 3.87, "neighbours": "2 Ge at 1.73 to 1.91 Å", "spin_on_each_atom": {"HSE06": 0.0, "DD-PBE0": 0.0, "r²SCAN": 0.0, "PBEsol": 0.002}, "isotropic_a_MHz": {"HSE06": 0.01, "DD-PBE0": 0.05, "r²SCAN": 0.03, "PBEsol": 0.04}, "core's_part_of_a_in_HSE06_MHz": 0.01, "axial_b_MHz": {"HSE06": -0.16, "DD-PBE0": -0.16, "r²SCAN": -0.15, "PBEsol": -0.37}, "principal_values_in_HSE06_MHz": [-0.3, 0.18, 0.17], "axis_of_b_in_HSE06": "0.95 0.21 0.24", "quadrupole_coupling_eQVzz/h_MHz": {"HSE06": -6.33, "DD-PBE0": -6.36, "r²SCAN": -6.19, "PBEsol": -6.1}, "η_in_HSE06": 0.77}, {"nucleus": "¹⁷O", "count": 1, "role": "the one with the most spin in HSE06", "place_Å": "-1.51 -1.12 -1.68", "neighbours": "1 Ge at 1.77 Å", "spin_on_each_atom": {"HSE06": 0.96, "DD-PBE0": 0.968, "r²SCAN": 0.944, "PBEsol": 0.782}, "spin_in_its_sphere_in_HSE06": {"s": 0.012, "p": 0.749}, "isotropic_a_MHz": {"HSE06": -35.9, "DD-PBE0": -42.2, "r²SCAN": -93.6}, "core's_part_of_a_in_HSE06_MHz": 118, "axial_b_MHz": {"HSE06": -139, "DD-PBE0": -139, "r²SCAN": -137, "PBEsol": 55.8}, "principal_values_in_HSE06_MHz": [-313, 104, 101], "axis_of_b_in_HSE06": "-0.17 0.07 0.98", "quadrupole_coupling_eQVzz/h_MHz": {"HSE06": -14.8, "DD-PBE0": -14.9, "r²SCAN": -14.5, "PBEsol": 12.3}, "η_in_HSE06": 0.86}, {"nucleus": "⁷³Ge", "count": 1, "place_Å": "-3.22 -0.91 -2.09", "from_the_nearest_atom_with_the_most_spin_Å": 1.77, "neighbours": "4 O at 1.74 to 1.77 Å", "spin_on_each_atom": {"HSE06": -0.006, "DD-PBE0": -0.006, "r²SCAN": -0.009, "PBEsol": -0.005}, "spin_in_its_sphere_in_HSE06": {"s": -0.008, "p": -0.013, "d": 0.008}, "isotropic_a_MHz": {"HSE06": 26.2, "DD-PBE0": 26.8, "r²SCAN": 26.7, "PBEsol": 25.1}, "axial_b_MHz": {"HSE06": -0.57, "DD-PBE0": -0.6, "r²SCAN": -0.53, "PBEsol": 0.11}, "principal_values_in_HSE06_MHz": [27.3, 26.2, 25.0], "quadrupole_coupling_eQVzz/h_MHz": {"HSE06": 7.03, "DD-PBE0": 6.81, "r²SCAN": 7.56, "PBEsol": 12.9}, "η_in_HSE06": 0.86}, {"nucleus": "¹⁷O", "count": 1, "place_Å": "-0.86 -1.47 -4.45", "from_the_nearest_atom_with_the_most_spin_Å": 2.87, "neighbours": "2 Ge at 1.74 to 1.75 Å", "spin_on_each_atom": {"HSE06": 0.016, "DD-PBE0": 0.014, "r²SCAN": 0.021, "PBEsol": 0.0}, "spin_in_its_sphere_in_HSE06": {"s": 0.001, "p": 0.013}, "isotropic_a_MHz": {"HSE06": -10.9, "DD-PBE0": -10.6, "PBEsol": 1.45}, "core's_part_of_a_in_HSE06_MHz": 1.98, "axial_b_MHz": {"HSE06": -2.92, "DD-PBE0": -2.56, "r²SCAN": -3.84, "PBEsol": -0.47}, "principal_values_in_HSE06_MHz": [-16.8, -8.0, -7.96], "axis_of_b_in_HSE06": "-0.28 0.28 0.92", "quadrupole_coupling_eQVzz/h_MHz": {"HSE06": -7.65, "DD-PBE0": -7.7, "r²SCAN": -7.34, "PBEsol": -7.59}, "η_in_HSE06": 0.6}, {"nucleus": "⁷³Ge", "count": 1, "place_Å": "-4.85 -2.87 -3.98", "from_the_nearest_atom_with_the_most_spin_Å": 4.42, "neighbours": "4 O at 1.73 to 1.74 Å", "spin_on_each_atom": {"HSE06": -0.001, "DD-PBE0": 0.0, "r²SCAN": -0.001, "PBEsol": 0.0}, "isotropic_a_MHz": {"HSE06": 0.85, "DD-PBE0": 0.79, "r²SCAN": 1.1, "PBEsol": 0.63}, "axial_b_MHz": {"HSE06": 0.03, "DD-PBE0": 0.03, "r²SCAN": 0.04, "PBEsol": -0.13}, "principal_values_in_HSE06_MHz": [0.92, 0.84, 0.81], "quadrupole_coupling_eQVzz/h_MHz": {"HSE06": 8.01, "DD-PBE0": 8.27, "r²SCAN": 7.47, "PBEsol": 6.99}, "η_in_HSE06": 0.99}], "agreement_between_methods": {"about": "Each is against HSE06. The overlap is 1 − Σ|s − s′|/Σ(|s| + |s′|) over all atoms, and is 1 where their spins are the same. The counts and the mean are over the shells above that have a principal value of 5 MHz or more in HSE06, and the mean is of the changes' sizes, in the principal value whose axis lies nearest to that of HSE06's largest.", "DD-PBE0": {"overlap_of_the_atoms'_spins": 0.99, "shells_with_the_same_sign_of_a": "4 of 4", "same_strongest_shell": true, "mean_change_in_the_largest_principal_value_percent": 6}, "r²SCAN": {"overlap_of_the_atoms'_spins": 0.98, "shells_with_the_same_sign_of_a": "4 of 4", "same_strongest_shell": true, "mean_change_in_the_largest_principal_value_percent": 13}, "PBEsol": {"overlap_of_the_atoms'_spins": 0.8, "shells_with_the_same_sign_of_a": "3 of 4", "same_strongest_shell": true, "mean_change_in_the_largest_principal_value_percent": 219}}, "host_crystal": {"space_group": "P3_121", "primitive_cell_Å": ["4.9873 0.0000 0.0000", "-2.4936 4.3191 0.0000", "0.0000 0.0000 5.6746"], "supercell_matrix": [[0, 1, -2], [2, -1, 0], [-3, -2, 0]], "nearest_image_Å": 12.4}, "run_times": ["a rough start in PBEsol or PBEsol+U, an HSE06 relaxation, and the couplings in HSE06 and then in the three other methods, in VASP (125 atoms): 18,226 s on 16 vCPUs (AMD EPYC)."]}